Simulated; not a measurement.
{"formula": "SrPdSi", "space_group": "P-6m2", "property": "band gap", "method": {"name": "HSE06, without phonons or spin–orbit coupling", "program": "dft", "known_error": "In our tests HSE06 closed several narrow gaps, of up to 0.3 eV, and an optical one of 0.75 eV. A zero can also be false where the real crystal has a lower symmetry."}, "values": {"band_gap_eV": 0.0}, "structure": {"cell": {"a": 4.164, "c": 4.708}, "sites": [["Sr", "1a", 0, 0, 0], ["Pd", "1d", "1/3", "2/3", 0.5], ["Si", "1f", "2/3", "1/3", 0.5]], "relaxed_in": "r²SCAN", "starting_structure": "a calculated one from the Alexandria database"}, "ground_state": {"method": "r²SCAN", "program": "dft", "energy_above_hull_meV_per_atom": 104, "band_gap_eV": 0.0, "magnetic_order": "none"}, "notes_on_the_results": {"notes": ["The remaining notes are on the crystal's structure and ground state.", "The crystal lies 104 meV per atom above another structure of this formula, one from the Materials Project in space group P2_13."]}, "run_times": {"this_property": ["HSE06 single point with band energies (3 atoms, 294 k-points, bands at 7 k-points): 13 s on 16 vCPUs (Intel Xeon)."]}}